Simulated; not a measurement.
{"material": "amorphous SiO₂", "defect": "interstitial Li", "method": "These results are calculated by density functional theory, in the hybrid HSE06 unless a key names another functional. The film is modelled by 6 periodic cells, with no surface, which were chosen from 12 for a low energy, a wide gap and few dangling bonds. First the learned potential PET-MAD-S 1.6 quenched them from the melt at about 80 K/ps, with springs to keep hot anions from pairing. r²SCAN then aged each by keeping whichever of over 100 local disturbances lowered it, and r²SCAN+rVV10 relaxed it to zero stress. Plain r²SCAN then relaxed its atoms once more. Each site is a random hollow of a cell. The film only relaxes about the defect, and isn't melted or annealed with it, so an impurity that was there during growth may be bonded otherwise. The search can move the defect by a bond or more, and to another place at each charge. Our plane-wave PAW DFT code relaxed each charge at fixed volume and spin, first in r²SCAN (500 eV) from distorted starts and from the neighbouring charges' structures, and then in HSE06 (450 eV) from the best of those, at the k-point (¼, ¼, ¼), with Γ too for the band edges. Spin–orbit coupling and zero-point motion are left out. Charged cells have Kumagai and Oba's correction, and vertical levels that of Gake et al., both in our own code, with the film's dielectric constants from perturbation theory in r²SCAN, at Γ in one to three of its cells.", "known_error": "In our tests, mostly on vacancies, H and main-group guests in oxides and nitrides, a site's thermodynamic level in HSE06 moved by 0.05 eV in VASP at the same structures (root mean square), by 0.2 in a cell four times as large, and by 0.2 with 60% more starts, which moved a mean of six sites by 0.1. Most hardly moved, and a few by 1 eV or more. Those starts moved HSE06's vertical levels by 0.4 eV, and formation energies in both HSE06 and r²SCAN by 0.2, apart from two sites in Si₃N₄. Where we compared them, HSE06's gaps of such cells lay from about 1.5 eV under measured ones (SiO₂ and AlN) to about 1 over (Nb₂O₅), so whether a level near an edge is in a real film's gap isn't settled.", "check_against_measurements": "In HSE06, eleven vertical levels in amorphous oxides were 0.9 eV from measured absorption, photoemission and detrapping energies (root mean square), which misses our bar of 0.6, though an absorption also has the attraction that these leave out. The error in a change was 1.2 eV, against 2.1 for predicting none. HSE06's thermodynamic levels in two silicate glasses failed against redox potentials in melts: under 80% of pairs were in order, and changes were worse than predicting none. A melt compensates each charge and these cells don't, and the errors follow the defect's charge, by about 1 eV for each unit.", "warnings": ["Some of these results are doubtful; see the notes after them."], "definitions": "A level is the Fermi level at which two relaxed charges are equal in energy, whatever barrier lies between them. A vertical level keeps the atoms of its first charge, and has no attraction between electron and hole. Each method's edges are its own highest filled and lowest empty levels of the same cell with nothing added. They can be tail states, and they and the film's own traps can lie on the miscoordinated atoms that a fast quench leaves. U is the level at which a charge gains an electron less that at which it loses one. It is given only at sites where every carrier is on or beside the defect, and the spin on the Li changes in both steps with no bond between anions made or broken, so its mean needn't be the difference of the mean levels. A carrier counts as spread if under about half of it lies in a sphere of 15 atoms' volume. So small a cell can't hold a shallow, hydrogen-like state. A state with no unpaired electron is spin-restricted. Each method has its own state of each charge, which is the lowest that it found, except that one with a spread carrier has to be 0.7 eV lower to count, and one with a carrier trapped elsewhere 0.5 eV. Charges that weren't tried can be lower, as the film itself can trap further carriers. A bond is any contact within 0.45 Å of the covalent radii's sum that no third atom bridges at over 80°. Formation energies have the Fermi level at the method's own valence edge, and exchange atoms with bcc Li. They leave out what the glass itself gained, where undoing the defect shows a gain. If the Li held all the change, its formal valence would be the charge. An atom's spin or share is that in its Voronoi cell.", "charges_tried": ["+1", "0"], "site": "4 of 6", "place_angstrom": [2.34, 8.97, 8.71], "the_host_cells_atoms_by_number_of_bonds_in_r2scan": {"O": {"2": 72}, "Si": {"4": 36}}, "structure_before_relaxing_made_from_the_r2scan_host": {"lattice_angstrom": [[11.41, 0.223, 0.147], [0.223, 12.046, -0.093], [0.147, -0.094, 12.041]], "positions_angstrom": {"O1": [6.45, 6.72, 9.76], "O2": [2.23, 5.91, 9.3], "O3": [4.02, 2.93, 5.45], "O4": [10.4, 8.56, 7.47], "O5": [5.74, 7.65, 3.22], "O6": [7.11, 5.96, 4.76], "O7": [0.32, 7.21, 5.34], "O8": [8.82, 6.35, 10.98], "O9": [1.37, 2.46, 5.57], "O10": [2.19, 7.84, 0.59], "O11": [10.82, 7.59, 9.81], "O12": [8.54, 3.82, 3.38], "O13": [9.56, 9.75, 0.67], "O14": [0.62, 6.13, 2.06], "O15": [2.11, 3.49, 10.1], "O16": [2.99, 0.72, 0.73], "O17": [9.32, 1.79, 11.4], "O18": [7.53, 3.39, 10.34], "O19": [2.1, 5.39, -0.1], "O20": [8.38, 8.29, 9.2], "O21": [4.98, 0.57, 4.84], "O22": [0.73, 9.84, 1.33], "O23": [10.17, 10.09, 9.67], "O24": [11.16, 5.97, 7.54], "O25": [3.62, 11.52, 2.97], "O26": [10.0, 3.88, 6.52], "O27": [7.49, 8.54, 4.92], "O28": [10.43, 8.42, 2.69], "O29": [8.2, 3.86, 0.78], "O30": [3.13, 5.92, 2.19], "O31": [2.86, -0.24, 10.22], "O32": [2.95, 11.1, 7.57], "O33": [11.42, 5.29, 10.76], "O34": [10.65, 7.32, 0.34], "O35": [8.27, 2.16, 5.46], "O36": [7.47, 8.48, 11.68], "O37": [3.11, 10.21, 0.08], "O38": [9.35, 5.94, 2.15], "O39": [6.85, 1.59, 12.06], "O40": [8.44, 2.44, 8.03], "O41": [0.8, 11.22, 8.96], "O42": [5.89, 10.27, 3.75], "O43": [2.76, 7.3, 4.4], "O44": [5.35, 11.64, 11.32], "O45": [9.19, 6.81, 5.99], "O46": [11.1, 11.71, 11.49], "O47": [2.26, 4.69, 4.49], "O48": [6.73, 4.58, 8.16], "O49": [2.59, 4.38, 7.09], "O50": [1.54, 11.88, 5.49], "O51": [7.61, 9.15, 2.22], "O52": [5.39, 0.44, 1.81], "O53": [3.8, 2.08, 2.99], "O54": [6.28, 2.6, 3.87], "O55": [11.81, 1.99, 10.95], "O56": [10.29, 11.2, 2.79], "O57": [11.46, 3.49, 8.66], "O58": [3.84, 10.42, 5.31], "O59": [6.74, 5.4, 2.25], "O60": [1.11, 9.35, 10.81], "O61": [11.14, 1.33, 4.03], "O62": [2.44, 7.03, 6.97], "O63": [10.72, 1.42, 1.46], "O64": [1.68, 9.3, 5.96], "O65": [4.7, 5.42, 4.09], "O66": [1.8, 1.4, 8.53], "O67": [9.22, 4.8, 8.84], "O68": [4.54, 5.96, 8.07], "O69": [8.6, 1.27, 3.06], "O70": [7.46, 11.13, 0.4], "O71": [6.77, 7.05, 7.12], "O72": [10.57, 1.37, 6.57], "Si73": [7.89, 2.45, 3.93], "Si74": [8.23, 4.77, 2.11], "Si75": [3.82, 0.72, 2.11], "Si76": [6.12, 0.23, 0.39], "Si77": [1.97, 6.35, 1.17], "Si78": [8.0, 2.65, 11.69], "Si79": [2.95, 5.78, 7.85], "Si80": [3.76, 11.54, 11.54], "Si81": [0.41, 1.15, 5.37], "Si82": [2.25, 11.88, 8.77], "Si83": [7.95, 3.77, 8.85], "Si84": [1.83, 7.72, 5.65], "Si85": [2.46, 10.69, 6.08], "Si86": [10.61, 7.2, 6.61], "Si87": [1.05, 2.46, 9.49], "Si88": [10.56, 6.99, 1.92], "Si89": [4.66, 11.19, 4.19], "Si90": [10.52, 4.55, 7.9], "Si91": [2.54, 3.59, 5.66], "Si92": [7.95, 9.63, 0.71], "Si93": [9.93, 8.66, 9.0], "Si94": [10.43, 6.55, 10.97], "Si95": [10.15, 0.79, 2.86], "Si96": [11.5, 10.68, 10.33], "Si97": [10.6, 9.87, 1.92], "Si98": [6.05, 6.09, 3.54], "Si99": [10.74, 1.23, 11.89], "Si100": [1.75, 9.32, 0.18], "Si101": [3.17, 5.84, 3.8], "Si102": [6.7, 8.92, 3.54], "Si103": [7.73, 7.46, 10.43], "Si104": [1.66, 4.98, 10.49], "Si105": [4.8, 2.09, 4.31], "Si106": [9.32, 2.41, 6.65], "Si107": [7.63, 7.13, 5.74], "Si108": [6.13, 6.09, 8.27], "Li109": [2.34, 8.97, 8.71]}}, "gap_in_hse06_ev": 7.47, "gap_in_r2scan_ev": 6.37, "levels": [{"charges": "+1/0", "above_valence_edge_in_hse06_ev": 6.91, "below_conduction_edge_in_hse06_ev": 0.56, "above_valence_edge_in_r2scan_ev": 5.95, "notes_on_hse06": ["Here the spin changes on the atoms beside the Li, and hardly on the Li itself."]}], "vertical_levels": [{"from_charge": "0", "to_charge": "+1", "above_valence_edge_in_hse06_ev": 4.17, "below_conduction_edge_in_hse06_ev": 3.3}], "states_in_hse06": [{"charge": "+1", "unpaired_electrons": 0, "lowest_of_the_charges_tried_at_fermi_levels": "below 6.91 eV", "formation_energy_in_r2scan_ev": -4.9, "correction_included_in_hse06_ev": 0.47, "bonds_of_the_added_Li": "O at 1.98, O at 2.00, O at 2.18, O at 2.25 Å", "unpaired_electrons_tried_in_either_method": [0], "starts": {"HSE06": 1, "r²SCAN": 7}, "largest_force_ev_per_angstrom": 0.038, "relaxed_positions_of_atoms_that_moved_over_0.15_angstrom": {"O10": [2.17, 7.78, 0.44], "O30": [3.1, 6.12, 2.3], "O43": [2.89, 7.26, 4.67], "O60": [1.15, 9.29, 10.68], "O62": [2.29, 7.11, 7.25], "O64": [1.72, 9.32, 6.11], "Si84": [1.85, 7.75, 5.8], "Li109": [1.38, 7.69, 9.21]}}, {"charge": "0", "unpaired_electrons": 1, "carriers": "on or beside the defect", "lowest_of_the_charges_tried_at_fermi_levels": "above 6.91 eV", "formation_energy_in_r2scan_ev": 1.05, "bonds_of_the_added_Li": "O at 1.83, O at 1.98, O at 2.08, O at 2.31 Å", "atoms_with_most_spin": [{"atom": "Si79", "spin": 0.55, "from_the_added_atom_angstrom": 2.8, "bonds": "O at 1.69, O at 1.72, O at 1.75, O at 1.85 Å"}, {"atom": "O2", "spin": 0.11, "from_the_added_atom_angstrom": 1.8, "bonds": "Si at 1.61, Li at 1.83, Si at 1.85 Å"}], "other_minima": [{"uncorrected_energy_over_this_in_hse06_ev": 0.18, "unpaired_electrons": 1}], "unpaired_electrons_tried_in_either_method": [1], "starts": {"HSE06": 2, "r²SCAN": 14}, "largest_force_ev_per_angstrom": 0.042, "relaxed_positions_of_atoms_that_moved_over_0.15_angstrom": {"O2": [2.32, 6.08, 9.7], "O7": [0.5, 7.25, 5.48], "O10": [2.12, 7.79, 0.45], "O15": [2.1, 3.54, 10.25], "O19": [2.12, 5.25, 0.21], "O30": [3.09, 6.33, 2.42], "O32": [3.07, 11.29, 7.59], "O33": [11.48, 5.36, 10.91], "O43": [3.02, 7.15, 4.92], "O45": [9.32, 6.89, 5.74], "O47": [2.3, 4.61, 4.36], "O49": [2.51, 4.48, 6.94], "O62": [2.28, 6.98, 7.48], "O64": [1.86, 9.23, 6.34], "O68": [4.65, 6.26, 7.84], "O71": [7.05, 7.01, 7.12], "Si79": [3.12, 5.58, 8.1], "Si84": [1.98, 7.64, 6.05], "Si101": [3.23, 5.86, 3.95], "Si104": [1.73, 5.01, 10.74], "Li109": [1.48, 7.62, 9.17]}}], "notes_on_the_results": {"warnings": ["HSE06 often shares a hole between two O in silica, as at five of our six sites of Al there, where spin resonance finds it on one."]}}